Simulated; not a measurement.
{"formula": "CaRhAs", "space_group": "P-62m", "property": "electric field gradients and quadrupole couplings", "method": {"name": "r²SCAN", "program": "dft", "known_error": "In our tests on 74 crystals, 83 quadrupole couplings of various elements lay typically 10% from the measured ones, and within 25% four times in five, though small ones can be far off."}, "notes": ["The gradients are for atoms at rest. Vzz is the tensor's principal value of largest size. A coupling is the size of eQVzz/h, for the isotope's tabulated quadrupole moment Q (Stone, IAEA, INDC(NDS)-0833, 2021). A site's number counts its element's sites in the structure's order."], "caution": "Some of these results are doubtful; see the notes after them.", "values": {"sites": {"Ca": {"Vzz_1e21_V_per_m2": -0.88, "asymmetry": 0.66, "isotope": "43Ca", "quadrupole_coupling_size_MHz": 0.871, "highest_NQR_line_MHz": 0.178}, "Rh": {"Vzz_1e21_V_per_m2": -2.65, "asymmetry": 0.31}, "As1": {"Vzz_1e21_V_per_m2": 0.45, "asymmetry": 0.0, "Vzz_axis": "along c", "isotope": "75As", "quadrupole_coupling_size_MHz": 3.39, "highest_NQR_line_MHz": 1.7}, "As2": {"Vzz_1e21_V_per_m2": -18.0, "asymmetry": 0.0, "Vzz_axis": "along c", "isotope": "75As", "quadrupole_coupling_size_MHz": 136, "highest_NQR_line_MHz": 67.8}}}, "structure": {"cell": {"a": 6.864, "c": 4.067}, "sites": [["Ca", "3f", 0.4209, 0, 0], ["Rh", "3g", 0.7699, 0, 0.5], ["As", "1a", 0, 0, 0], ["As", "2d", "1/3", "2/3", 0.5]], "relaxed_in": "r²SCAN", "starting_structure": "a calculated one from the Alexandria database"}, "ground_state": {"method": "r²SCAN", "program": "dft", "energy_above_hull_meV_per_atom": 13, "magnetic_order": "none"}, "notes_on_the_results": {"notes": ["At As1, a coarser mesh of k-points changes the gradient by 14%.", "By Löwdin's projections, As1's p orbital along the axis of Vzz holds 1.16 electrons, and the two across it 1.20 each on average; As2's p orbital along the axis of Vzz holds 1.46 electrons, and the two across it 1.26 each on average. These counts move charge from anions to cations, so they compare only between sites with like neighbours, and to about 0.03 electron. In our tests an imbalance of under 0.2 electron followed the gradient poorly.", "At Ca and Rh, a coarser mesh of k-points may change the gradient by up to a quarter, or by 0.04 × 10²¹ V/m² where it is small."]}, "run_times": {"this_property": ["r²SCAN single point with electric field gradients (9 atoms, 2,880 k-points): 19 s on 16 vCPUs (AMD EPYC).", "r²SCAN single point with electric field gradients (9 atoms, 1,600 k-points): 39 s on 4 vCPUs (AMD EPYC).", "r²SCAN single point (9 atoms, 588 k-points): 27 s on 4 vCPUs (AMD EPYC).", "Together these used 9.5 vCPU-minutes."]}}